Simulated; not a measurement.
{"formula": "GdBr2F", "space_group": "P6_3/mmc", "property": "one free layer's structure and bands, and the energy to peel it off the crystal", "method": {"name": "r²SCAN+rVV10, with HSE06 for the gap that is marked so", "program": "dft", "known_error": "Layers with moments or a Hubbard U are all but untested against measurement, and in our tests of r²SCAN+rVV10 on others its exfoliation energies lay within the wide scatter of measurements for three crystals and 35% under the one measurement for a fourth, the gaps of 11 monolayers were on average a fifth narrower than tunnelling spectra give on a substrate (which itself narrows them), and the ionisation energies of three dichalcogenides were within 0.15 eV of the usual values on a substrate, so that with the narrow gaps their affinities came out 0.4 to 0.6 eV too large, while wide-gap BN's ionisation energy was 1.5 eV too small. Those tests were all without HSE06."}, "notes": ["The layer's values leave out spin–orbit coupling.", "The free layer keeps the order of spins that it has within the crystal, and no other was tried.", "The shortest contact between the crystal's layers is Br–Br.", "The layer was relaxed with about 14 Å of vacuum between its images, keeping its symmetry, and wasn't tested for distortions or unstable vibrations. Its cell is converged to about 0.3% by its stress, with any steps made between relaxations in fixed cells.", "The space group and the ground state are the bulk crystal's, as are the sizes of the errors in the later notes, though their warnings about the method hold for the layer too.", "The remaining notes are on the crystal's structure and ground state.", "The gap of a halide in r²SCAN+rVV10 is typically 25 to 35% too narrow, by our tests.", "r²SCAN+rVV10 can choose the wrong magnetic order, or give one to a crystal that really has none."], "caution": "Some of these results are doubtful; see the notes after them.", "values": {"exfoliation_energy_meV_per_Å2": 12.7, "exfoliation_energy_meV_per_atom": 44, "layer_band_gap_eV": 3.53, "layer_gap_is_direct": null, "layer_least_direct_gap_within_one_spin_eV": 3.58, "layer_least_direct_gap_at": "Γ", "layer_band_gap_hse06_eV": 5.02, "layer_ionisation_energy_eV": 7.89, "layer_electron_affinity_eV": 4.36, "layer_magnetic_order": "ferromagnetic", "layer_net_moment_μB_per_formula_unit": 7.0, "layer_thickness_between_outermost_nuclei_Å": 3.87, "layer_strain_when_freed_percent": 0.0, "layer_spacing_in_the_crystal_Å": 6.98, "shortest_contact_between_layers_Å": 3.88}, "structure": {"free_layer": {"layer_group_in_its_standard_setting": "p-6m2", "cell": {"a": 4.011, "b": 4.011, "gamma": 120.0}, "columns": ["element", "x", "y", "height_Å", "moment_within_its_sphere_μB"], "atoms": [["Gd", 0.6667, 0.3333, 0.0, 6.88], ["Br", 0.0, 0.0, -1.934, -0.02], ["Br", 0.0, 0.0, 1.934, -0.02], ["F", 0.3333, 0.6667, 0.0, 0.0]], "relaxed_in": "r²SCAN+rVV10"}, "bulk_crystal": {"cell": {"a": 4.011, "c": 13.957}, "sites": [["Gd", "2b", 0, 0, 0.25], ["Br", "4f", "1/3", "2/3", 0.6117], ["F", "2c", "1/3", "2/3", 0.25]], "relaxed_in": "r²SCAN+rVV10", "starting_structure": "a guess, made by putting other elements into another crystal's structure, and relaxing or resizing it with learned potentials"}}, "ground_state": {"method": "r²SCAN+rVV10", "program": "dft", "energy_above_hull_meV_per_atom": 0, "magnetic_order": "ferromagnetic", "kind_of_order_is_decided_in_this_method": false}, "notes_on_the_results": {"notes": ["The layer's gap comes out indirect, with its valence top at Γ and its conduction bottom at M, but by under 0.1 eV, too little for the method to settle.", "In HSE06, by the DFT code, at the same positions and without spin–orbit coupling, the layer's gap is 5.02 eV. The crystal's gap in HSE06 is 4.70 eV.", "The remaining notes are on the crystal's structure and ground state.", "The magnetic order is undecided, since the lowest states are too close to rank with confidence."]}, "run_times": {"this_property": ["r²SCAN+rVV10 single point, 5 runs (spin-polarised): from 12 s (4 atoms, 36 k-points, cell with vacuum) to 23 s (8 atoms, 72 k-points) on 4 vCPUs (Intel Xeon), summing to 78 s.", "r²SCAN+rVV10 single point (8 atoms, 72 k-points, spin-polarised): 7 s on 16 vCPUs (AMD EPYC).", "r²SCAN+rVV10 relaxation in a fixed cell (4 atoms, 36 k-points, spin-polarised, cell with vacuum, 3 steps): 16 s on 4 vCPUs (Intel Xeon).", "r²SCAN+rVV10 single point with band energies, 2 runs (4 atoms, 36 k-points, spin-polarised, cell with vacuum): 30 s (bands at 35 k-points) and 31 s (bands at 46 k-points) on 4 vCPUs (Intel Xeon).", "HSE06 single point with band energies, 2 runs (50 k-points, spin-polarised): 15 s (8 atoms, bands at 3 k-points) and 18 s (4 atoms, bands at 2 k-points, cell with vacuum) on 16 vCPUs (AMD EPYC).", "Together these used 21 vCPU-minutes."]}}